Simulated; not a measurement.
{"formula": "HfNF", "space_group": "R-3m", "property": "Bader charges", "method": {"name": "r²SCAN, with Bader's analysis of the density", "program": "our DFT code", "known_error": "In our tests on over 100 crystals, our DFT code's and VASP's mean charges of an element differed by 0.01 e in the median, and by about 0.3 e at most, in perchlorates, where our DFT code's match a calculation with all the electrons."}, "notes": ["A Bader charge is not an oxidation state: in a salt it's usually smaller, and in an alloy it also counts how the atoms share the space.", "Our own script averages the atoms' charges, and gives any maximum of the density on a bond between two like atoms of a non-metal or metalloid to those atoms.", "The values leave out spin–orbit coupling.", "The remaining notes are on the crystal's structure and ground state.", "The gap in r²SCAN is typically 20 to 30% too narrow, by our tests."], "structure": {"cell": {"a": 3.622, "c": 18.231}, "sites": [["Hf", "6c", 0, 0, 0.2362], ["N", "6c", 0, 0, 0.1193], ["F", "6c", 0, 0, 0.3662]], "relaxed_in": "r²SCAN", "starting_structure": "a calculated one from the Alexandria database"}, "values": {"mean_charges_e": {"Hf": 2.57, "N": -1.73, "F": -0.83}, "mean_basin_volumes_Å3": {"Hf": 10.4, "N": 13.2, "F": 10.9}}, "ground_state": {"method": "r²SCAN", "program": "our DFT code", "energy_above_hull_meV_per_atom": 51, "magnetic_order": "none"}, "notes_on_the_results": {"notes": ["The remaining notes are on the crystal's structure and ground state.", "The crystal lies 51 meV per atom above another structure of this formula, one built by analogy with a form of ZrNF, in space group P2_1/c."]}, "run_times": {"this_property": ["Our DFT code, r²SCAN single point with Bader charges (6 atoms, 500 k-points): 7 s on 4 vCPUs (AMD EPYC)."]}}